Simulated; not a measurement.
{"material": "amorphous Si₀.₈Ga₀.₂O₁.₉ on InAs", "family": "amorphous insulators on silicon, germanium and other cubic channels", "design": {"channel": "InAs", "host": "Si", "guest": "Ga", "share": 0.2, "nitrogen": 0}, "what": "band alignment of amorphous Si₀.₈Ga₀.₂O₁.₉ and InAs(001), as the mean of 10 stacks", "method": "A stack is periodic, with two abrupt interfaces on InAs(001), and has no native oxide, interlayer, hydrogen or fixed charge. Both of the channel's faces end in In. The insulator has just enough extra anions to take the electrons of the faces' cut bonds. The insulator was melted and quenched between the faces by the learned potential PET-MAD, with every mass set to 25 u, under restraints that keep the channel whole, its back bonds free of anions, the anions apart and the film unpolarised. Then r²SCAN relaxed it for up to about eight steps at one k-point, with the channel's inner planes held, and lined up the two sides by the potentials at their atoms. The insulator's edges are medians over 6 cells of the glass alone, which PET-MAD quenched and r²SCAN relaxed. They are from PBE0 with 1/ε∞ of exact exchange, in one snapshot of PET-MAD's zero-point and 300 K vibrations. The channel's edges are HSE06's at r²SCAN's lattice, with the valence edge raised as spin–orbit coupling raises r²SCAN's. The code is our DFT code, but for the channel's lattice and spin–orbit shift and the glass's ε∞, which are VASP's. The optical permittivity is from r²SCAN in VASP.", "check_against_measurements": {"summary": "This method failed its check, against internal photoemission from one group on 12 channels and photoemission from seven groups on silicon. Between channels, a change in the insulator's conduction edge over the channel's valence edge was 0.68 eV off (root mean square), where 0.5 was allowed and predicting no change gives 0.70. A change of insulator was 0.69 eV off for electrons, against 0.64, and 0.87 for holes, against 0.92. Without silica, both were about twice as far off as predicting no change. Against internal photoemission, the conduction edges of insulators other than silica lay 0.5 eV too low on silicon, on average, and 0.5 eV too high on germanium. Barriers for holes were 0.7 eV too high on average, and Al₂O₃'s and HfO₂'s on silicon 0.9 to 2.3 eV too high. Nine of the alloy channels weren't compared, SiGe among them. The channel's gap, which the barrier for electrons subtracts, is unchecked, as are the density, the permittivity and the bonds.", "properties": {}}, "caveats": ["The potential feels no long-range field, and it sets where the ions near the interface end up, and so the interface's dipole. Melting eight pairs again in r²SCAN moved their mean barriers by up to 0.7 eV, and the standard errors leave that out.", "A stack has a gap if r²SCAN gives it over 0.3 eV at its one k-point. The others are averaged in, and the mean is unsound if they are the majority.", "By our own rule, a cell is partly crystallised if its cations' strongest Bragg peak is over half a perfect crystal's. Glassy ones have 0.15 to 0.4 of it, and some lie between.", "The hybrid's gaps of these glasses can miss those of real films by about 2 eV either way. Silica's is 9.9 eV against a measured 8.9 (Afanas'ev and Stesmans, 2000)."], "percent_of_stacks_with_a_gap": 90.0, "channel_gap_ev": 0.236, "values": {"electron_barrier_ev": 4.31, "hole_barrier_ev": 3.673, "insulator_gap_ev": 8.219, "density_g_cm3": 2.54, "optical_permittivity": 2.227}, "standard_errors_of_sampling": {"electron_barrier_ev": 0.276, "hole_barrier_ev": 0.188, "insulator_gap_ev": 0.236, "density_g_cm3": 0.021, "optical_permittivity": 0.011}, "standard_deviation_between_stacks_ev": 0.555, "with_the_glass_edges_from": {"r2scan": {"electron_barrier_ev": 3.191, "hole_barrier_ev": 1.182}, "hse06": {"electron_barrier_ev": 3.534, "hole_barrier_ev": 2.051}, "dielectric_dependent_pbe0_at_rest": {"electron_barrier_ev": 4.639, "hole_barrier_ev": 3.836}}, "partly_crystallised_but_counted_with_the_rest": {"stacks": "0 of 10", "cells_of_the_glass": "0 of 6"}, "definitions": "The barrier for holes is the channel's valence edge less the insulator's, and that for electrons is the insulator's conduction edge less the channel's. By our own rule, the glass's valence edge passes over one filled level for every 20 anions, which in oxides usually puts it 0.2 to 0.7 eV under the highest, and with nitrogen can put it further. Its conduction edge passes over up to as many empty levels that are spread over fewer than ten atoms.", "run_times": ["r²SCAN and HSE06 on the channel's crystal in our DFT code (8 atoms): 52 s on 16 vCPUs (AMD EPYC).", "melt, quench and vibrations of the glass with PET-MAD, 6 runs (116 atoms): 928 to 2,333 s each on 4 vCPUs (AMD EPYC, Intel Xeon).", "r²SCAN relaxation of the glass in our DFT code, 6 runs (116 atoms): 116 to 770 s each on 16 vCPUs (AMD EPYC, Intel Xeon).", "levels of the glass in our DFT code, once with HSE06 and twice with dielectric-dependent PBE0, 6 runs (116 atoms): 387 to 1,150 s each on 16 vCPUs (AMD EPYC, Intel Xeon).", "melt and quench of the insulator on the channel with PET-MAD, 10 runs (274 atoms): 625 to 1,544 s each on 16 vCPUs (AMD EPYC, Intel Xeon).", "r²SCAN relaxation of the stack in our DFT code, 10 runs (274 atoms): 348 to 526 s each on 16 vCPUs (AMD EPYC, Intel Xeon)."]}